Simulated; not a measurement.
{"formula": "Ba2NiIrIn4", "space_group": "Amm2", "property": "Bader charges", "method": {"name": "r²SCAN, with Bader's analysis of the density", "program": "our DFT code", "known_error": "In our tests on over 100 crystals, our DFT code's and VASP's mean charges of an element differed by 0.01 e in the median, and by about 0.3 e at most, in perchlorates, where our DFT code's match a calculation with all the electrons."}, "notes": ["Sites are numbered by element in the order of the structure's list, and are given only where an element's atoms differ by 0.05 e or more.", "A Bader charge is not an oxidation state: in a salt it's usually smaller, and in an alloy it also counts how the atoms share the space.", "Our own script averages the atoms' charges, and gives any maximum of the density on a bond between two like atoms of a non-metal or metalloid to those atoms.", "Electrons between the atoms, as in an electride, count as an atom's unless the density has a maximum there.", "The values leave out spin–orbit coupling."], "structure": {"cell": {"a": 7.938, "b": 4.471, "c": 11.756}, "sites": [["Ba", "2a", 0, 0, 0], ["Ba", "2b", 0.5, 0, 0.0937], ["Ni", "2a", 0, 0, 0.2659], ["Ir", "2b", 0.5, 0, 0.826], ["In", "4c", 0.1887, 0, 0.7152], ["In", "4c", 0.3019, 0, 0.3734]], "relaxed_in": "r²SCAN", "starting_structure": "a calculated one from the Open Quantum Materials Database"}, "values": {"mean_charges_e": {"Ba": 1.19, "Ni": -0.69, "Ir": -1.4, "In": -0.07}, "charges_of_unlike_sites_e": {"In1": -0.14, "In2": -0.01}, "mean_basin_volumes_Å3": {"Ba": 27.9, "Ni": 19.2, "Ir": 27.4, "In": 26.5}}, "ground_state": {"method": "r²SCAN", "program": "our DFT code", "energy_above_hull_meV_per_atom": 52, "magnetic_order": "none"}, "run_times": {"this_property": ["Our DFT code, r²SCAN single point with Bader charges (8 atoms, 540 k-points): 85 s on 4 vCPUs (Intel Xeon)."]}}